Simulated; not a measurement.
{"formula": "Ca2Mn2Si4O11(OH)4·2H2O", "space_group": "C2", "property": "electric field gradients and quadrupole couplings", "method": {"name": "r²SCAN+U (U = 1.7 eV on Mn)", "program": "dft", "known_error": "In our tests on 74 crystals, none a known magnet or with a U, 83 quadrupole couplings lay typically 10% from the measured ones, but small ones can be far off, and in four salts with nearly degenerate d orbitals Fe's Mössbauer splittings were mostly 1.6 to 3 times too large."}, "notes": ["The gradients are for atoms at rest. Vzz is the tensor's principal value of largest size. A coupling is the size of eQVzz/h, for the isotope's tabulated quadrupole moment Q (Stone, IAEA, INDC(NDS)-0833, 2021). A site's number counts its element's sites in the structure's order.", "The gradients are those of the magnetic state, whose order, uneven filling of the orbitals or slight distortion can give a site a gradient or an asymmetry that the structure's symmetry forbids. Where it makes a site's atoms differ, the largest is given. An NQR line leaves out the hyperfine field of that order, which would split it.", "Our tests had no ²H. Where water or a CH₃, NH₃ or NH₄ group turns, a measured coupling is an average, and can be far smaller.", "The remaining notes are on the crystal's structure and ground state.", "In our tests on oxides, the gap in r²SCAN with a U missed measured ones by 0.5 eV on average, and was about as often too wide as too narrow.", "r²SCAN+U can choose the wrong magnetic order, or give one to a crystal that really has none."], "caution": "Some of these results are doubtful; see the notes after them.", "values": {"sites": {"Ca": {"Vzz_1e21_V_per_m2": 1.94, "asymmetry": 0.97, "isotope": "43Ca", "quadrupole_coupling_size_MHz": 1.91, "highest_NQR_line_MHz": 0.368}, "Mn": {"Vzz_1e21_V_per_m2": 2.15, "asymmetry": 0.95, "Vzz_axis": "at 38° to its shortest bond (to O)", "isotope": "55Mn", "quadrupole_coupling_size_MHz": 17.1, "highest_NQR_line_MHz": 4.57}, "H1": {"Vzz_1e21_V_per_m2": 3.79, "asymmetry": 0.08, "isotope": "2H", "quadrupole_coupling_size_MHz": 0.262, "highest_NQR_line_MHz": 0.202}, "H2": {"Vzz_1e21_V_per_m2": 4.23, "asymmetry": 0.08, "isotope": "2H", "quadrupole_coupling_size_MHz": 0.292, "highest_NQR_line_MHz": 0.225}, "H3": {"Vzz_1e21_V_per_m2": 2.8, "asymmetry": 0.16, "isotope": "2H", "quadrupole_coupling_size_MHz": 0.193, "highest_NQR_line_MHz": 0.153}, "H4": {"Vzz_1e21_V_per_m2": 2.65, "asymmetry": 0.13, "isotope": "2H", "quadrupole_coupling_size_MHz": 0.183, "highest_NQR_line_MHz": 0.143}, "Si1": {"Vzz_1e21_V_per_m2": 3.76, "asymmetry": 0.36}, "Si2": {"Vzz_1e21_V_per_m2": -2.89, "asymmetry": 0.3}, "O1": {"Vzz_1e21_V_per_m2": 9.2, "asymmetry": 0.01, "isotope": "17O", "quadrupole_coupling_size_MHz": 5.69, "highest_NQR_line_MHz": 1.71}, "O2": {"Vzz_1e21_V_per_m2": 6.27, "asymmetry": 0.76, "isotope": "17O", "quadrupole_coupling_size_MHz": 3.88, "highest_NQR_line_MHz": 1.07}, "O3": {"Vzz_1e21_V_per_m2": -13.3, "asymmetry": 0.85, "isotope": "17O", "quadrupole_coupling_size_MHz": 8.22, "highest_NQR_line_MHz": 2.23}, "O4": {"Vzz_1e21_V_per_m2": 4.54, "asymmetry": 0.33, "isotope": "17O", "quadrupole_coupling_size_MHz": 2.81, "highest_NQR_line_MHz": 0.826}, "O5": {"Vzz_1e21_V_per_m2": -6.19, "asymmetry": 0.9, "isotope": "17O", "quadrupole_coupling_size_MHz": 3.83, "highest_NQR_line_MHz": 1.03}, "O6": {"Vzz_1e21_V_per_m2": -10.8, "asymmetry": 0.87, "isotope": "17O", "quadrupole_coupling_size_MHz": 6.66, "highest_NQR_line_MHz": 1.8}, "O7": {"Vzz_1e21_V_per_m2": -6.1, "asymmetry": 0.87, "isotope": "17O", "quadrupole_coupling_size_MHz": 3.78, "highest_NQR_line_MHz": 1.02}, "O8": {"Vzz_1e21_V_per_m2": 9.73, "asymmetry": 0.95, "isotope": "17O", "quadrupole_coupling_size_MHz": 6.02, "highest_NQR_line_MHz": 1.61}, "O9": {"Vzz_1e21_V_per_m2": 3.94, "asymmetry": 0.37, "isotope": "17O", "quadrupole_coupling_size_MHz": 2.44, "highest_NQR_line_MHz": 0.714}}}, "structure": {"cell": {"a": 9.089, "b": 6.194, "c": 11.987, "beta": 90.89}, "sites": [["Ca", "4c", 0.2006, 0, 0.7538], ["Mn", "4c", 0.2489, 0.7571, 0.4984], ["H", "4c", 0.1148, 0.01, 0.3747], ["H", "4c", 0.0869, 0.8563, 0.1875], ["H", "4c", 0.1283, 0.095, 0.1743], ["H", "4c", 0.2199, 0.253, 0.9817], ["Si", "4c", 0.0348, 0.5069, 0.6522], ["Si", "4c", 0.1054, 0.5244, 0.8951], ["O", "2a", 0, 0.5618, 0], ["O", "4c", 0.0088, 0.5161, 0.2124], ["O", "4c", 0.0601, -0.0026, 0.2148], ["O", "4c", 0.1273, 0.5027, 0.4046], ["O", "4c", 0.1282, 0.7249, 0.629], ["O", "4c", 0.1393, 0.009, 0.4541], ["O", "4c", 0.1324, 0.2906, 0.6347], ["O", "4c", 0.1853, 0.2844, 0.9035], ["O", "4c", 0.2237, 0.7144, 0.8852]], "relaxed_in": "r²SCAN+U (U = 1.7 eV on Mn)", "starting_structure": "a calculated one from the Materials Project"}, "ground_state": {"method": "r²SCAN+U", "program": "dft", "energy_above_hull_meV_per_atom": 15, "magnetic_order": "ferromagnetic", "kind_of_order_is_decided_in_this_method": false}, "notes_on_the_results": {"notes": ["By Löwdin's projections, Mn's d orbitals hold 4.97 electrons, and dxy + dx²−y² − (dxz + dyz)/2 − dz² is +0.22, with z along the axis of Vzz. These counts move charge from anions to cations, so they compare only between sites with like neighbours, and to about 0.03 electron. A positive imbalance makes Vzz more positive, but uneven p orbitals, which aren't counted, often outweigh it.", "Where the asymmetry is near 1, Vzz's sign and axis say little.", "The remaining notes are on the crystal's structure and ground state.", "The magnetic order is undecided, since the lowest states are too close to rank with confidence.", "The gap depends on the order: in r²SCAN+U and on the same k-points, another state, with opposed spins and no net moment, has a gap that is 0.15 eV wider.", "The electrons with a U may settle in several states, and this is the lowest that a search found in this cell."]}, "run_times": {"this_property": ["r²SCAN+U single point with electric field gradients (33 atoms, 120 k-points, spin-polarised): 1.8 min on 16 vCPUs (Intel Xeon).", "r²SCAN+U single point (33 atoms, 120 k-points, spin-polarised): 84 s on 16 vCPUs (AMD EPYC).", "Together these used 51 vCPU-minutes."]}}